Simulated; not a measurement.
{"formula": "Ba3PtGe3", "space_group": "C2/m", "property": "relaxed structure and formation energy", "method": {"name": "r²SCAN", "program": "dft", "known_error": "On alloys and other crystals with few anions or none in our tests, it missed measured formation enthalpies by 0.05 eV per atom and volumes by 1.5% on average. Its competing phases and elements may have used any of our builds. Put on one zero, their energies agreed within 0.13 meV per atom in nine of ten, but about one magnetic run in fifty ended in another state."}, "notes": ["The values with spin–orbit coupling rest on a further run, with no atom moved. All the others leave it out.", "The hull is built from a list of measured and predicted phases of these elements, in the same method. Most of those were relaxed by a learned potential and then loosely by DFT, which in a few left the potential's cell as it was.", "In our tests the cohesive energies of 22 transition metals missed by 0.4 eV per atom on average, and a compound carries its elements' errors in proportion.", "The states at the Fermi level are averaged over about 0.1 eV.", "A label such as Ba1 counts that element's sites, in the structure's order.", "The formation energy is relative to bcc Ba, fcc Pt and diamond Ge.", "Our list of phases has no other structure of this formula, so none was compared."], "caution": "Some of these results are doubtful; see the notes after them.", "values": {"formation_energy_eV_per_atom": -0.735, "energy_above_hull_meV_per_atom": 113, "cohesive_energy_eV_per_atom": 4.08, "band_gap_eV": 0.0, "states_at_fermi_level_per_eV_per_atom": 0.35, "unenhanced_sommerfeld_coefficient_mJ_per_K2_per_mol_of_atoms": 0.83, "density_g_per_cm3": 6.61, "volume_Å3_per_atom": 29.62, "magnetic_order": "none", "formation_energy_with_spin_orbit_eV_per_atom": -0.729, "band_gap_with_spin_orbit_eV": 0.0, "states_at_fermi_level_with_spin_orbit_per_eV_per_atom": 0.35, "dimensions_of_bonding": 3, "is_polar": false, "nearest_neighbours_Å": {"Pt–Ge": 2.51, "Ge–Ge": 2.64, "Ba–Ge": 3.31}, "neighbours": {"Ba1": "7 Ge at 3.32 to 3.85 Å, 3 Pt (2 at 3.42 and 1 at 3.54 Å) and 4 Ba (1 at 3.61, 2 at 4.11 and 1 at 4.21 Å) [1 more Pt at 4.04 Å]", "Ba2": "7 Ge at 3.38 to 3.59 Å and 6 Ba at 4.07 to 4.23 Å", "Ba3": "6 Ge at 3.31 to 3.69 Å, 2 Pt at 3.45 Å and 6 Ba at 4.07 to 4.21 Å", "Pt": "4 Ge (1 at 2.51, 1 at 2.59 and 2 at 2.65 Å) and 5 Ba (2 at 3.42, 2 at 3.45 and 1 at 3.54 Å)", "Ge1": "3 Pt (1 at 2.51 and 2 at 2.65 Å), 2 Ge at 3.14 Å and 6 Ba at 3.31 to 3.85 Å", "Ge2": "2 Ge at 2.64 and 2.65 Å (115° apart) and 7 Ba at 3.38 to 3.59 Å", "Ge3": "1 Pt at 2.59 Å, 1 Ge at 2.65 Å (Pt–Ge–Ge 120°) and 7 Ba at 3.32 to 3.69 Å"}, "lowest_mixture_of_other_formulas": [{"formula": "BaGe", "space_group": "Cmcm", "share_of_atoms": 0.571, "formation_energy_eV_per_atom": -0.719, "structure_is_from": "the Materials Project"}, {"formula": "BaPtGe", "space_group": "P2_13", "share_of_atoms": 0.429, "formation_energy_eV_per_atom": -1.021, "structure_is_from": "the Materials Project"}], "energy_above_that_mixture_meV_per_atom": 113}, "structure": {"cell": {"a": 12.049, "b": 4.713, "c": 15.406, "beta": 108.58}, "sites": [["Ba", "4i", 0.0068, 0, 0.3846], ["Ba", "4i", 0.108, 0, 0.9211], ["Ba", "4i", 0.2379, 0, 0.2289], ["Pt", "4i", 0.2865, 0, 0.6142], ["Ge", "4i", 0.2974, 0, 0.4542], ["Ge", "4i", 0.4075, 0, 0.9254], ["Ge", "4i", 0.4553, 0, 0.7689]], "relaxed_in": "r²SCAN", "before_relaxation": {"source": "a guess, made by putting other elements into a known structure and scaling its cell", "space_group": "C2/m", "cell": {"a": 11.494, "b": 4.727, "c": 15.9, "beta": 108.41}, "sites": [["Ba", "4i", 0.0252, 0, 0.383], ["Ba", "4i", 0.0945, 0, 0.9198], ["Ba", "4i", 0.2339, 0, 0.2422], ["Pt", "4i", 0.2592, 0, 0.6191], ["Ge", "4i", 0.351, 0, 0.464], ["Ge", "4i", 0.3766, 0, 0.9224], ["Ge", "4i", 0.4809, 0, 0.764]]}}, "notes_on_the_results": {"notes": ["DFT reaches this structure both by itself and after a learned potential has taken the relaxation's first steps. No distortion of lower symmetry was looked for, except any that an order of spins or orbitals brings, so the crystal may be unstable against one.", "The crystal's relaxation moved far from the starting structure.", "No moments survive from a start with parallel spins."]}, "run_times": {"relaxation_and_ground_state": ["The learned potential PET-MAD, first guess at the structure, which DFT may not use (14 atoms): 14 s on 4 vCPUs (AMD EPYC).", "r²SCAN single point, 2 runs (14 atoms, 25 k-points, spin-polarised): 27 to 31 s each on 4 vCPUs (AMD EPYC).", "r²SCAN single point, 3 runs (14 atoms): from 10 s (108 k-points, light settings) to 24 s (288 k-points) on 16 vCPUs (AMD EPYC), summing to 46 s.", "r²SCAN relaxation, 2 runs (14 atoms): 15 s (36 k-points, 9 steps) and 34 s (108 k-points, 8 steps) on 16 vCPUs (AMD EPYC).", "r²SCAN single point with band energies (14 atoms, 120 k-points, bands at 168 k-points): 40 s on 16 vCPUs (AMD EPYC).", "r²SCAN single point with density of states (14 atoms, 54 k-points, 432-point k-mesh for the density of states): 20 s on 16 vCPUs (AMD EPYC).", "r²SCAN+SOC single point with density of states (14 atoms, 54 k-points, 432-point k-mesh for the density of states): 53 s on 16 vCPUs (AMD EPYC).", "Together these used 60 vCPU-minutes."]}}